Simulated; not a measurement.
{"formula": "Sc4BiAsSe2", "space_group": "P2/m", "property": "relaxed structure and formation energy", "method": {"name": "r²SCAN", "program": "dft", "known_error": "On compounds other than oxides and halides in our tests, it missed measured formation enthalpies by 0.06 eV per atom and volumes by 1.6% on average. Its competing phases and elements may have used any of our builds. Put on one zero, their energies agreed within 0.13 meV per atom in nine of ten, but about one magnetic run in fifty ended in another state."}, "notes": ["A learned potential took the relaxation's first steps, and DFT finished it. No distortion of lower symmetry was looked for, except any that an order of spins or orbitals brings, so the crystal may be unstable against one.", "The values with spin–orbit coupling rest on a further run, with no atom moved. All the others leave it out.", "The hull is built from a list of measured and predicted phases of these elements, in the same method. Most of those were relaxed by a learned potential and then loosely by DFT, which in a few left the potential's cell as it was.", "In our tests the cohesive energies of 22 transition metals missed by 0.4 eV per atom on average, and a compound carries its elements' errors in proportion.", "Without spin–orbit coupling, which lowers free atoms of Tl, Pb, Bi and Po, the cohesive energy is too high.", "The states at the Fermi level are averaged over about 0.1 eV.", "A label such as Sc1 counts that element's sites, in the structure's order.", "Our list of phases has no other structure of this formula, so none was compared."], "values": {"formation_energy_eV_per_atom": -1.496, "energy_above_hull_meV_per_atom": 60, "cohesive_energy_eV_per_atom": 4.79, "band_gap_eV": 0.0, "states_at_fermi_level_per_eV_per_atom": 0.48, "unenhanced_sommerfeld_coefficient_mJ_per_K2_per_mol_of_atoms": 1.12, "density_g_per_cm3": 5.84, "volume_Å3_per_atom": 22.1, "magnetic_order": "none", "formation_energy_with_spin_orbit_eV_per_atom": -1.49, "band_gap_with_spin_orbit_eV": 0.0, "states_at_fermi_level_with_spin_orbit_per_eV_per_atom": 0.48, "dimensions_of_bonding": 3, "is_polar": false, "nearest_neighbours_Å": {"Sc–Se": 2.72, "Sc–As": 2.73, "Sc–Bi": 2.89}, "neighbours": {"Sc1": "3 Se (1 at 2.73 and 2 at 2.87 Å), 2 As at 2.74 Å and 1 Bi at 2.89 Å", "Sc2": "3 Se (2 at 2.72 and 1 at 2.89 Å), 1 As at 2.73 Å and 2 Bi at 2.90 Å [ScSe₃As, with angles of 91, 93 and 175°]", "Bi": "6 Sc (2 at 2.89 and 4 at 2.90 Å) [octahedron, angles 86 to 94°]", "As": "6 Sc (2 at 2.73 and 4 at 2.74 Å)", "Se1": "6 Sc (4 at 2.87 and 2 at 2.89 Å)", "Se2": "6 Sc (4 at 2.72 and 2 at 2.73 Å)"}, "shortest_distances_of_other_pairs_Å": {"Sc–Sc": 3.73, "Bi–Bi": 3.95}, "lowest_mixture_of_other_formulas": [{"formula": "Sc2AsSe", "space_group": "P6_3/mmc", "share_of_atoms": 0.5, "formation_energy_eV_per_atom": -1.767, "structure_is_from": "Alexandria"}, {"formula": "ScBi", "space_group": "P6_3/mmc", "share_of_atoms": 0.25, "formation_energy_eV_per_atom": -0.85, "structure_is_from": "our own calculations"}, {"formula": "ScSe", "space_group": "P6_3/mmc", "share_of_atoms": 0.25, "formation_energy_eV_per_atom": -1.836, "structure_is_by_analogy": true}], "energy_above_that_mixture_meV_per_atom": 60}, "structure": {"cell": {"a": 6.847, "b": 3.949, "c": 6.926, "beta": 109.27}, "sites": [["Sc", "2m", 0.2449, 0, 0.7314], ["Sc", "2n", 0.2592, 0.5, 0.2728], ["Bi", "1a", 0, 0, 0], ["As", "1f", 0, 0.5, 0.5], ["Se", "1e", 0.5, 0.5, 0], ["Se", "1g", 0.5, 0, 0.5]], "relaxed_in": "r²SCAN", "before_relaxation": {"source": "a calculated one from the Alexandria database", "space_group": "P2/m", "cell": {"a": 6.866, "b": 3.959, "c": 6.951, "beta": 109.33}, "sites": [["Sc", "2m", 0.2465, 0, 0.7314], ["Sc", "2n", 0.2614, 0.5, 0.2747], ["Bi", "1a", 0, 0, 0], ["As", "1f", 0, 0.5, 0.5], ["Se", "1e", 0.5, 0.5, 0], ["Se", "1g", 0.5, 0, 0.5]]}}, "notes_on_the_results": {"notes": ["Through its 2 As and 3 Se, Sc1 shares edges with 8 Sc, and corners with 9 Sc (Sc–As/Se–Sc 93 to 180°). Through its 1 As and 3 Se, Sc2 shares edges with 5 Sc, and corners with 10 Sc (Sc–Se/As–Sc 93 to 180°). That count leaves out Bi.", "The formation energy is relative to hcp Sc (ferromagnetic in r²SCAN, unlike the real metal; the moments lower that metal by about 40 meV per Sc atom), rhombohedral Bi, black As (not its usual form) and trigonal Se.", "The ScSe in the mixture lies 33 meV per atom below a measured form, which is in space group Fm-3m (COD 1537916).", "No lower state came from starting with parallel spins."]}, "run_times": {"relaxation_and_ground_state": ["The learned potential PET-MAD, first guess at the structure, which DFT may not use (8 atoms): 11 s on 4 vCPUs (AMD EPYC).", "r²SCAN single point, 4 runs (8 atoms): from 10 s (200 k-points, light settings) to 24 s (200 k-points, spin-polarised, light settings) on 4 vCPUs, summing to 72 s.", "r²SCAN single point (8 atoms, 490 k-points): 10 s on 16 vCPUs (AMD EPYC).", "r²SCAN relaxation (8 atoms, 240 k-points, 5 steps): 12 s on 16 vCPUs (AMD EPYC).", "r²SCAN single point with band energies (8 atoms, 250 k-points, bands at 366 k-points): 11 s on 16 vCPUs (AMD EPYC).", "r²SCAN single point with density of states (8 atoms, 120 k-points, 960-point k-mesh for the density of states): 14 s on 16 vCPUs (AMD EPYC).", "r²SCAN+SOC single point with density of states (8 atoms, 120 k-points, 960-point k-mesh for the density of states): 30 s on 16 vCPUs (AMD EPYC).", "Together these used 26 vCPU-minutes."]}}